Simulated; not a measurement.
{"formula": "Zr2ON2", "space_group": "I4/mmm", "property": "orbital make-up of the electronic states", "method": {"name": "r²SCAN, with Löwdin's projections of the states", "program": "our DFT code", "known_error": "In our tests on 61 crystals, our DFT code and VASP agreed within 0.05 eV on a centre and 1 point on a share nine times in ten, but another choice of orbitals often changes a share by 10 to 60% of itself, and typically moves a centre by 0.1 eV, or by 0.3 for an early metal's d and 0.7 for a metal's p."}, "notes": ["Our DFT code projects the states on free atoms' orbitals, made orthogonal by Löwdin's method, and our own script averages over energy, so counts and shares are approximate.", "A shell's centre is the mean energy of the middle 80% of its filled states, over all its element's atoms, and its marks are the means around their 10% and 90% points. Its count includes its share of the bonds, so a formally empty shell has one too.", "What a shell has below the lowest energy that is counted, as in the 2s bands of N, O and F, is left out, so its count can be short.", "Energies are from the valence-band top, and states are counted down to −12 eV. A shell may have gaps between its marks, so its centre is a mean and needn't be a level. Weight in a distant band can pull a mark far out, and the centre too.", "The shares of the highest filled and the lowest empty state are means over any states that are degenerate with them. Those within 0.3 eV can differ, since a flatter band nearby can outweigh that state.", "The rest of the states lies in shells that aren't named, such as most elements' outer s, or in no orbital, as between the atoms. Most metals' empty p shells aren't projected on, so their neighbours' counts and shares take in part of that weight.", "The remaining notes are on the crystal's structure and ground state.", "The gap in r²SCAN is typically 20 to 30% too narrow, by our tests."], "values": {"filled_shells": {"Zr 4d": {"electrons_per_atom": 2.0, "centre_eV": -3.08, "lower_mark_eV": -4.1, "upper_mark_eV": -1.8}, "O 2p": {"electrons_per_atom": 4.9, "centre_eV": -3.11, "lower_mark_eV": -4.2, "upper_mark_eV": -1.9}, "N 2p": {"electrons_per_atom": 4.2, "centre_eV": -2.3, "lower_mark_eV": -3.8, "upper_mark_eV": -0.5}}, "shares_within_0.3_eV_of_the_valence_band_top_percent": {"N 2p": 90, "Zr 4d": 4, "O 2p": 2, "the rest": 4}, "shares_within_0.3_eV_of_the_conduction_band_bottom_percent": {"Zr 4d": 96, "N 2p": 3, "the rest": 1}, "shares_of_the_highest_filled_state_percent": {"N 2p": 93, "Zr 4d": 2, "O 2p": 1, "the rest": 4}, "shares_of_the_lowest_empty_state_percent": {"Zr 4d": 99, "the rest": 1}}, "structure": {"cell": {"a": 4.013, "c": 11.053}, "sites": [["Zr", "4e", 0, 0, 0.1776], ["O", "2a", 0, 0, 0], ["N", "4d", 0, 0.5, 0.25]], "relaxed_in": "r²SCAN", "starting_structure": "a calculated one from the Open Quantum Materials Database"}, "ground_state": {"method": "r²SCAN", "program": "our DFT code", "energy_above_hull_meV_per_atom": 53, "magnetic_order": "none"}, "notes_on_the_results": {"notes": ["The remaining notes are on the crystal's structure and ground state.", "The crystal's relaxation began in space group C2/m with 5 atoms in the primitive cell, and ended within 0.03 Å of the higher symmetry of space group I4/mmm.", "The crystal lies 53 meV per atom above another structure of this formula, one from the Materials Project in space group P1."]}, "run_times": {"this_property": ["Our DFT code, r²SCAN single point with density of states (5 atoms, 7×7×7 k-mesh, 15×15×15 k-mesh for the density of states): 15 s on 4 vCPUs (AMD EPYC)."]}}